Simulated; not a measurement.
{"formula": "V4O7", "space_group": "P-1", "property": "relaxed structure and formation energy", "method": {"name": "r²SCAN+U (U = 1 eV on V)", "program": "dft", "known_error": "On oxides and halides with a U in our tests, it missed measured formation enthalpies by 0.03 eV per atom and volumes by 1% on average. Its competing phases and elements may have used one too. Put on one zero, their energies agreed within 0.13 meV per atom in nine of ten, but about one magnetic run in fifty ended in another state."}, "notes": ["A learned potential took the relaxation's first steps, and DFT finished it. No distortion of lower symmetry was looked for, except any that an order of spins or orbitals brings, so the crystal may be unstable against one.", "The hull is built from a list of measured and predicted phases of these elements, in the same method. Most of those were relaxed by a learned potential and then loosely by DFT, which in a few left the potential's cell as it was.", "The energies of the metals with a U, and of O₂, F₂ and Cl₂, each have a shift that is fitted to measured formation enthalpies.", "A label such as V1 counts that element's sites, in the structure's order.", "The formation energy is relative to V's fitted energy and O₂'s fitted energy.", "In our tests on oxides, the gap in r²SCAN with a U missed measured ones by 0.5 eV on average, and was about as often too wide as too narrow.", "r²SCAN+U can choose the wrong magnetic order, or give one to a crystal that really has none."], "caution": "Some of these results are doubtful; see the notes after them.", "values": {"formation_energy_eV_per_atom": -2.507, "energy_above_hull_meV_per_atom": 0, "band_gap_eV": 0.28, "gap_is_direct": false, "least_direct_gap_eV": 0.4, "density_g_per_cm3": 4.69, "volume_Å3_per_atom": 10.15, "magnetic_order": "ferromagnetic", "kind_of_order_is_decided_in_this_method": true, "net_moment_μB_per_formula_unit": 6.0, "dimensions_of_bonding": 3, "is_polar": false, "nearest_neighbours_Å": {"V–O": 1.74}, "neighbours": {"V1 and V3": "6 O at 1.89 to 2.15 Å [VO₆ octahedron, uneven bonds, angles 76 to 107°]", "V2 and V4": "6 O at 1.74 to 2.15 Å [VO₆ octahedron, uneven bonds, angles 76 to 110°]", "O1, O3 and O4": "4 V at 1.96 to 2.15 Å", "O2, O6 and O7": "3 V at 1.80 to 2.01 Å", "O5": "3 V (1 at 1.74, 1 at 2.01 and 1 at 2.04 Å)"}, "shortest_distances_of_other_pairs_Å": {"V–V": 2.8}, "lowest_mixture_of_other_formulas": [{"formula": "V5O9", "space_group": "P1", "share_of_atoms": 0.636, "formation_energy_eV_per_atom": -2.499, "structure_is_from": "the Materials Project"}, {"formula": "V3O5", "space_group": "P-1", "share_of_atoms": 0.364, "formation_energy_eV_per_atom": -2.519}], "energy_above_that_mixture_meV_per_atom": -1}, "measured": ["Measured at an unlisted temperature: a = 5.514 Å, b = 6.797 Å, c = 7.004 Å, α = 63.97°, β = 70.70° and γ = 75.46° (Marezio et al., Journal of Solid State Chemistry 6, 419, 1973; COD 1528718). The relaxed volume is 1.1% larger. In the measured cell, the relaxed fractional coordinates put every atom within 0.11 Å of its measured place.", "The measured magnetic order is antiferromagnetic (quoted by Hu et al., Chemical Reviews, 2023).", "A real order can be non-collinear, or repeat over a longer distance than any of the few arrangements that are calculated.", "Measured: band gap 0.15 eV.", "Measured: formation enthalpy -635 kcal/mol (298 K).", "Measured: formation enthalpy -2657 kJ/mol (298 K).", "Measured: volume 10.04 Å³/atom (diffraction)."], "structure": {"cell": {"a": 5.553, "b": 6.854, "c": 6.966, "alpha": 63.31, "beta": 71.54, "gamma": 76.48}, "sites": [["V", "2i", 0.193, 0.0972, 0.2565], ["V", "2i", 0.1868, 0.102, 0.7542], ["V", "2i", 0.2754, 0.632, 0.5925], ["V", "2i", 0.2776, 0.6259, 0.0894], ["O", "2i", 0.03, 0.1689, 0.0155], ["O", "2i", 0.0851, 0.4001, 0.2513], ["O", "2i", 0.1655, 0.7725, 0.3021], ["O", "2i", 0.201, 0.944, 0.5726], ["O", "2i", 0.3576, 0.3294, 0.593], ["O", "2i", 0.4041, 0.525, 0.8496], ["O", "2i", 0.4528, 0.8902, 0.8709]], "relaxed_in": "r²SCAN+U (U = 1 eV on V)", "before_relaxation": {"source": "a measured one from the Crystallography Open Database", "space_group": "P-1", "cell": {"a": 5.514, "b": 6.797, "c": 7.004, "alpha": 63.97, "beta": 70.7, "gamma": 75.46}, "sites": [["V", "2i", 0.1816, 0.0997, 0.2593], ["V", "2i", 0.1856, 0.104, 0.7573], ["V", "2i", 0.2655, 0.6385, 0.5852], ["V", "2i", 0.296, 0.6242, 0.0789], ["O", "2i", 0.0247, 0.1714, 0.0194], ["O", "2i", 0.092, 0.4056, 0.254], ["O", "2i", 0.1695, 0.7746, 0.2974], ["O", "2i", 0.2045, 0.95, 0.5675], ["O", "2i", 0.3571, 0.328, 0.5918], ["O", "2i", 0.3945, 0.5276, 0.8405], ["O", "2i", 0.4582, 0.8896, 0.8714]]}}, "notes_on_the_results": {"notes": ["Through their 6 O, V1 and V2 each share a face with 1 V, edges with 3 V, and corners with 7 V (V–O–V 123 to 139°). Through their 6 O, V3 and V4 each share edges with 3 V, and corners with 8 V (V–O–V 121 to 139°).", "Learned potentials relaxed some other structures of this formula and put them higher, and DFT didn't calculate them, so one may still be lower.", "Occupations of the d shells' natural orbitals, out of 1 for each spin, with U = 1 eV on V: V1, majority 0.96, 0.91, 0.28, 0.23, 0.21 and minority 0.22, 0.20, 0.12, 0.08, 0.07; V2, majority 0.96, 0.37, 0.32, 0.30, 0.26 and minority 0.29, 0.26, 0.18, 0.15, 0.10; V3, majority 0.95, 0.91, 0.28, 0.24, 0.18 and minority 0.23, 0.20, 0.10, 0.08, 0.07; V4, majority 0.97, 0.38, 0.35, 0.30, 0.23 and minority 0.28, 0.26, 0.15, 0.14, 0.08.", "The electrons with a U may settle in several states, and this is the lowest that a search found in this cell.", "The band gap is indirect, from the zone-boundary point k = (0, 0, 0.5) to the zone-boundary point k = (0.5, 0, 0). Both edges of the gap belong to the majority spin. The least direct gap within one spin lies at the zone-boundary point k = (0, 0, 0.5). Here k is in the reciprocal axes of the conventional cell."]}, "run_times": {"relaxation_and_ground_state": ["The learned potential PET-OMat, first guess at the structure, which DFT may not use (22 atoms): 8 s on 4 vCPUs (Intel Xeon).", "r²SCAN+U single point, 5 runs (22 atoms, spin-polarised): from 15 s (36 k-points, light settings) to 3.9 min (288 k-points) on 4 vCPUs, summing to 6.4 min.", "r²SCAN+U single point, 56 runs: from 7 s (22 atoms, 96 k-points, light settings) to 98 s (44 atoms, 144 k-points, spin-polarised) on 16 vCPUs, summing to 28 min.", "r²SCAN+U search for the lowest filling of the orbitals, 2 runs (22 atoms, 12 k-points, spin-polarised, light settings): 21 s to 1.8 min each on 4 vCPUs (Intel Xeon 6975P-C).", "r²SCAN+U relaxation, 13 runs (spin-polarised): from 37 s (22 atoms, 96 k-points, 9 steps) to 2.1 min (44 atoms, 50 k-points, 10 steps) on 16 vCPUs (AMD EPYC), summing to 18 min.", "r²SCAN+U single point with band energies (22 atoms, 288 k-points, bands at 316 k-points, spin-polarised): 43 s on 16 vCPUs (AMD EPYC).", "r²SCAN+U single point with band energies (22 atoms, 288 k-points, bands at 29 k-points, spin-polarised): 61 s on 4 vCPUs (AMD EPYC 9R05).", "Together these used 13 vCPU-hours."]}}